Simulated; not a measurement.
{"formula": "C8H10N2O3", "space_group": "Cc", "property": "spin–orbit splittings at the band edges", "method": {"name": "r²SCAN with spin–orbit coupling", "program": "dft", "known_error": "In our tests on 11 semiconductors with no atom heavier than tellurium, r²SCAN's split-off energies were typically 5% under the measured ones (in Carrier and Wei, arXiv:cond-mat/0403409), while its gaps are usually too narrow, and its spin splittings have had only one test against measurement (Sakano et al., arXiv:1205.3005)."}, "notes": ["The bands, and so the gap, were made self-consistent with spin–orbit coupling, with no atom moved.", "Coordinates of k are in the reciprocal axes of the conventional cell.", "The remaining notes are on the crystal's structure and ground state.", "In a crystal of molecules, the gap in r²SCAN+rVV10 was typically 35 to 45% narrower than by G₀W₀ in our tests."], "structure": {"cell": {"a": 13.727, "b": 8.477, "c": 8.012, "beta": 116.4}, "sites": [["C", "4a", 0, 0.0879, 0], ["C", "4a", 0.0083, 0.4231, 0.4257], ["C", "4a", 0.0742, 0.3137, 0.5848], ["C", "4a", 0.1081, 0.1166, 0.0255], ["C", "4a", 0.1907, 0.2035, 0.1573], ["C", "4a", 0.2494, 0.0864, 0.9702], ["C", "4a", 0.2575, 0.3986, 0.7152], ["C", "4a", 0.2822, 0.1833, 0.1209], ["H", "4a", 0.0273, 0.2691, 0.6545], ["H", "4a", 0.0578, 0.4685, 0.3612], ["H", "4a", 0.1063, 0.2143, 0.539], ["H", "4a", 0.1863, 0.2683, 0.2696], ["H", "4a", 0.2887, 0.0386, 0.8911], ["H", "4a", 0.3145, 0.4645, 0.4543], ["H", "4a", 0.3619, 0.2349, 0.1955], ["H", "4a", 0.4391, 0.1412, 0.8205], ["H", "4a", 0.4779, 0.3604, 0.6034], ["H", "4a", 0.4776, -0.023, 0.9744], ["O", "4a", 0.1437, 0.0449, 0.9099], ["O", "4a", 0.1643, 0.3972, 0.7303], ["O", "4a", 0.2712, 0.3352, 0.5898], ["N", "4a", 0.3347, 0.4792, 0.8602], ["N", "4a", 0.434, 0.4995, 0.3652]], "relaxed_in": "r²SCAN+rVV10", "starting_structure": "a measured one from the Crystallography Open Database"}, "values": {"r²SCAN_gap_without_the_coupling_eV": 2.83, "r²SCAN_gap_with_the_coupling_eV": 2.83, "valence_top_at": "zone-boundary point k = (1, 0, 0)", "conduction_bottom_at": "zone-boundary point k = (1, 0, 0)", "valence_spin_splitting_meV": 0, "valence_spin_splitting_coefficient_α_eV_Å": "under 0.05", "conduction_spin_splitting_meV": 0, "conduction_spin_splitting_coefficient_α_eV_Å": "under 0.05"}, "ground_state": {"method": "r²SCAN+rVV10", "program": "dft", "energy_above_hull_meV_per_atom": 275, "magnetic_order": "none"}, "notes_on_the_results": {"notes": ["Without the coupling, neither edge is a threefold level that lies clear of the other bands, so no split-off energy is given.", "Spins at the valence edge: the band's two branches lie within 1 meV of each other. Near the zone-boundary point k = (1, 0, 0) they have no splitting that is linear in k, or one with a coefficient under 0.05 eV Å.", "Spins at the conduction edge: the band's two branches lie within 1 meV of each other. Near the zone-boundary point k = (1, 0, 0) they have no splitting that is linear in k, or one with a coefficient under 0.05 eV Å.", "The remaining notes are on the crystal's structure and ground state.", "Its volume ends 11% smaller and its cell's b ends 9% shorter than in the measured structure from which it began. The calculation leaves out thermal and zero-point expansion."]}, "run_times": {"this_property": ["r²SCAN single point (46 atoms, 24 k-points): 14 s on 4 vCPUs (AMD EPYC).", "r²SCAN single point (46 atoms, 96 k-points): 16 s on 16 vCPUs (AMD EPYC).", "r²SCAN single point with band energies, 2 runs (46 atoms, 24 k-points): 11 s (bands at 25 k-points) and 21 s (bands at 73 k-points) on 16 vCPUs (AMD EPYC).", "r²SCAN+SOC single point with band energies (46 atoms, 24 k-points, with a search for the band edges over many further k-points): 70 s on 16 vCPUs (AMD EPYC).", "Together these used 32 vCPU-minutes."]}}